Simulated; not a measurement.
{"formula": "Mg3RhAl3Ge2", "space_group": "P-62m", "property": "plasma frequency and Fermi velocity", "method": {"name": "r²SCAN", "program": "The DFT code and BoltzTraP2 26.3.1", "known_error": "In our tests on 28 metals, its plasma frequencies missed the measured ones by 13% in the median and were mostly too high, most of all in the magnets Fe and FeSn, at 1.7 and 2.6 times the measured."}, "notes": ["BoltzTraP2 interpolated the bands from 288 irreducible k-points. The sums over the Fermi surface are at 300 K, without spin–orbit coupling. The plasma frequency is Drude's, unscreened. All electrons are taken to have one mean free path λ, which isn't calculated. Correlations that make electrons heavier are left out."], "values": {"plasma_frequency_eV": 5.31, "rms_fermi_velocity_1e5_m_per_s": 6.82, "resistivity_times_mean_free_path_1e-16_ohm_m2": 12.7, "lowest_plasma_frequency_eV": 5.11, "highest_plasma_frequency_eV": 5.68, "resistivity_times_mean_free_path_along_best_axis_1e-16_ohm_m2": 11.8, "resistivity_times_mean_free_path_along_worst_axis_1e-16_ohm_m2": 13.3}, "structure": {"cell": {"a": 6.748, "c": 3.952}, "sites": [["Mg", "3f", 0.401, 0, 0], ["Rh", "1a", 0, 0, 0], ["Al", "3g", 0.7583, 0, 0.5], ["Ge", "2d", "1/3", "2/3", 0.5]], "relaxed_in": "r²SCAN", "starting_structure": "a calculated one from the Alexandria database"}, "ground_state": {"method": "r²SCAN", "program": "dft", "energy_above_hull_meV_per_atom": 75, "magnetic_order": "none"}, "notes_on_the_results": {"notes": ["The plasma frequency is 5.11 eV in the ab plane and 5.68 along c, with a root mean square of 5.31. On their own k-mesh, these sums have 0.40 states per eV and atom at the Fermi level.", "The resistivity times λ is 13.3 × 10⁻¹⁶ Ω m² in the ab plane and 11.8 along c, with a harmonic mean of 12.7."]}, "run_times": {"this_property": ["r²SCAN single point with band energies, 2 runs (9 atoms, 360 k-points): 16 s (bands at 56 k-points) and 19 s (bands at 126 k-points) on 4 vCPUs (AMD EPYC).", "r²SCAN single point with band energies, 3 runs (9 atoms, 360 k-points): from 12 s (bands at 288 k-points) to 18 s (bands at 320 k-points) on 16 vCPUs (AMD EPYC), summing to 45 s.", "BoltzTraP2, band interpolation and Boltzmann transport, 3 runs (9 atoms): from 10 s (4 bands, 56 irreducible k-points) to 12 s (4 bands, 126 irreducible k-points) on 4 vCPUs (AMD EPYC), summing to 33 s.", "Together these used 17 vCPU-minutes."]}}